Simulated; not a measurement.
{"formula": "CsAg5Te3", "space_group": "P4_2/mnm", "property": "point defect", "of": {"defect": "Ni on Ag's site", "site": ["Ag", "8i", 0.0143, 0.3977, 0]}, "method": {"name": "HSE06 supercell at one k-point, with the atoms held where r²SCAN+rVV10 left them after a search in PBEsol, and corrected for its size", "program": "VASP 6.6.1, with our DFT code for the band gap and the permittivities, and pydefect 0.10.1 for the correction", "known_error": "Twelve levels of V to Ni in five semiconductors, none an oxide or halide, lay 0.2 eV too near the valence band on average and up to 0.75."}, "notes": ["Where Ni has a partly filled d or f shell, its levels are less sure, since its structures and spins come from semilocal functionals, and a hybrid too can misplace such a shell.", "Only the nearest neighbours are listed, so longer bonds may be left out.", "The remaining notes are on the crystal's structure and ground state.", "The ground state's band edges weren't searched for again with spin–orbit coupling, so its gap with that may be too wide. The ground state's two gaps alone don't show whether spin–orbit coupling has inverted the bands.", "r²SCAN+rVV10 puts Cu's and Ag's filled d levels too high, so such a compound's gap is typically 0.6 to 1.1 eV too narrow, and can close."], "structure": {"cell": {"a": 14.619, "c": 4.547}, "sites": [["Cs", "4f", 0.1114, 0.1114, 0], ["Ag", "4g", 0.1802, 0.8198, 0], ["Ag", "8i", 0.0143, 0.3977, 0], ["Ag", "8i", 0.211, 0.415, 0], ["Te", "4f", 0.3998, 0.3998, 0], ["Te", "8i", 0.1765, 0.6146, 0]], "relaxed_in": "r²SCAN+rVV10", "starting_structure": "a measured one from the Crystallography Open Database"}, "values": {"host_band_gap_eV": 0.52, "stable_charges": [0], "transition_levels": []}, "ground_state": {"method": "r²SCAN+rVV10", "program": "our DFT code", "energy_above_hull_meV_per_atom": 0, "magnetic_order": "none"}, "notes_on_the_results": {"notes": ["Charges from +3 to −1 were calculated, in a supercell of 108 atoms whose images lie 13.6 Å apart. There, at one mean-value k-point, away from Γ, VASP relaxed 29 defect structures with PBEsol, and then, with r²SCAN+rVV10, the best at each charge that the defect held. A relaxation stops, often at its first step in the second functional, once it is predicted to gain under 4 meV more in the first or 8 meV in the second, and that gain is counted. One that runs out of steps may have up to 50 meV left. The size correction (after Kumagai and Oba) uses a static permittivity taken as 15.7 to 19.2 by axis. In our DFT code's perturbation theory with r²SCAN a polar vibration is too near zero in frequency to fix the permittivity, and that vibration is taken as real and very soft. That functional gives this crystal a direct gap of only 0.20 eV, so the permittivity is a rough one, from a coarse k-mesh that avoids the points of high symmetry. Of three sites it is on the one that is lowest at a charge of +1, by 0.04 and 0.15 eV in PBEsol. Its other charges were started only there, and on another site its levels may differ.", "VASP then ran HSE06 on three of the defect's structures and on the perfect cell, with the atoms held. Those are the states that were stable in r²SCAN or might become so, with any other spin that lay lowest in PBEsol but that neither of the two could hold, and the hybrid hasn't tested any other charge. The valence-band top is the perfect cell's highest level, moved by r²SCAN's step from its k-point to the true top, and the gap of 0.5 eV is HSE06's by our DFT code. These values leave out spin–orbit coupling, which narrows the ground state's gap by 0.09 eV.", "The defect is neutral at every Fermi level, with no level found in the gap. No positive state was found to be stable in the gap (though the crossing (+1/0) lies only 0.10 eV inside the valence band). No negative state was found to be stable in the gap.", "Counting from the valence-band top, the study from r²SCAN+rVV10's energies, in the same gap, has (+1/0) at 0.06 eV.", "At a charge of 0, with one unpaired electron and 92% of the atoms' spin on one Ni, it has 3 Te at 2.55 to 2.66 Å and 5 Ag at 2.79 to 2.93 Å, where Ag had 3 Te at 2.80 to 2.91 Å and 8 Ag at 2.89 to 3.13 Å (of which 3 Ag are now 3.72 to 3.76 Å away), and lies 0.5 Å off the site, and one Ag atom has moved 0.7 Å towards the defect's site."]}, "run_times": {"this_property": ["Our DFT code, r²SCAN single point (36 atoms, 12 k-points): 41 s on 4 vCPUs (AMD EPYC).", "Our DFT code, r²SCAN single point (36 atoms, 40 k-points): 25 s on 16 vCPUs (AMD EPYC).", "Our DFT code, r²SCAN single point with band energies, 2 runs (36 atoms, 32 k-points): 27 s (bands at 3 k-points) and 40 s (bands at 33 k-points) on 16 vCPUs.", "Our DFT code, HSE06 single point, 2 runs (36 atoms, 6 k-points): 3.0 to 3.5 min each on 32 vCPUs (Intel Xeon).", "Our DFT code, HSE06 single point with band energies (36 atoms, 6 k-points, bands at 3 k-points): 6.0 min on 32 vCPUs (Intel Xeon).", "Our DFT code, r²SCAN single point with band energies (36 atoms, 20 k-points, bands at 4 k-points): 49 s on 16 vCPUs (Intel Xeon).", "Our DFT code, r²SCAN DFPT permittivity and Born charges with their ground state (36 atoms, 12 k-points): 21 min on 16 vCPUs (AMD EPYC).", "Our DFT code, r²SCAN DFPT Γ-point phonons with their ground state (36 atoms, 12 k-points): 8.6 h on 16 vCPUs (Intel Xeon).", "pydefect, finite-size charge corrections, 29 runs: 2 to 3 s each on 4 vCPUs, summing to 64 s.", "Its runs, timed or not, include those on the perfect crystal, and the semilocal search for the defect's structures."]}}